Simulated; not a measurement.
{"formula": "Hg2Sb3Cl", "space_group": "C2/c", "property": "relaxed structure and formation energy", "method": {"name": "r²SCAN+rVV10", "program": "dft"}, "notes": ["A learned potential took the relaxation's first steps, and DFT finished it. No distortion of lower symmetry was looked for, except any that an order of spins or orbitals brings, so the crystal may be unstable against one.", "The values with spin–orbit coupling rest on a further run, with no atom moved. All the others leave it out.", "The hull is built from a list of measured and predicted phases of these elements, in the same method. Most of those were relaxed by a learned potential and then loosely by DFT, which in a few left the potential's cell as it was.", "A label such as Sb1 counts that element's sites, in the structure's order.", "Our list of phases has no other structure of this formula, so none was compared.", "Without spin–orbit coupling, a narrow gap in r²SCAN+rVV10 of a compound of Sb, Te, Hg or Tl can be too wide as well as too narrow."], "structure": {"cell": {"a": 7.982, "b": 10.436, "c": 9.075, "beta": 103.58}, "sites": [["Hg", "8f", 0.2281, 0.1461, 0.1491], ["Sb", "4e", 0, 0.297, 0.25], ["Sb", "8f", 0.1648, 0.4493, 0.4989], ["Cl", "4e", 0, 0.8295, 0.25]], "relaxed_in": "r²SCAN+rVV10", "before_relaxation": {"source": "a calculated one, made by putting other elements into a structure from the Materials Project or the Crystallography Open Database and relaxing it with the learned potential PET-OMat", "space_group": "C2/c", "cell": {"a": 8.334, "b": 10.532, "c": 9.39, "beta": 100.66}, "sites": [["Hg", "8f", 0.2425, 0.1484, 0.1605], ["Sb", "4e", 0, 0.2942, 0.25], ["Sb", "8f", 0.1561, 0.447, 0.4885], ["Cl", "4e", 0, 0.8255, 0.25]]}}, "values": {"formation_energy_eV_per_atom": -0.234, "energy_above_hull_meV_per_atom": 15, "cohesive_energy_eV_per_atom": 2.1, "band_gap_eV": 0.89, "gap_is_direct": false, "least_direct_gap_eV": 1.21, "density_g_per_cm3": 7.25, "volume_Å3_per_atom": 30.62, "magnetic_order": "none", "formation_energy_with_spin_orbit_eV_per_atom": -0.24, "band_gap_with_spin_orbit_eV": 0.9, "least_direct_gap_with_spin_orbit_eV": 1.23, "dimensions_of_bonding": 3, "is_polar": false, "nearest_neighbours_Å": {"Hg–Sb": 2.7, "Hg–Cl": 2.88}, "neighbours": {"Hg": "3 Sb (1 at 2.70, 1 at 2.72 and 1 at 3.26 Å) and 1 Cl at 2.88 Å [1 more Cl at 3.66 Å]", "Sb1": "2 Hg at 2.72 Å and 2 Sb at 2.82 Å", "Sb2": "2 Hg at 2.70 and 3.26 Å and 2 Sb at 2.82 and 2.84 Å", "Cl": "2 Hg at 2.88 Å (97° apart)"}, "shortest_distances_of_other_pairs_Å": {"Hg–Hg": 3.55}, "lowest_mixture_of_other_formulas": [{"formula": "Hg6Sb5Cl7", "space_group": "Pa-3", "share_of_atoms": 0.429, "formation_energy_eV_per_atom": -0.581, "structure_is_by_analogy": true}, {"formula": "Sb", "share_of_atoms": 0.381}, {"formula": "Hg", "share_of_atoms": 0.191}], "energy_above_that_mixture_meV_per_atom": 15}, "notes_on_the_results": {"notes": ["The formation energy is relative to solid Hg, rhombohedral Sb and Cl₂ molecules.", "No moments survive from a start with parallel spins.", "The band gap is indirect, from the zone-boundary point k = (0, 1, 0) to a point near k = (0, 0.63, 0.01). At their nearest, the two edges' k-points lie 0.22 Å⁻¹ apart. The least direct gap lies at a point near k = (0, 0.67, 0). Here k is in the reciprocal axes of the conventional cell."], "on_the_method": {"known_error": "On compounds with a large volume per atom in our tests, it missed measured formation enthalpies by 0.06 eV per atom and volumes by 1.7% on average. Its competing phases and elements may have used any of our builds. Put on one zero, their energies agreed within 0.13 meV per atom in nine of ten, but about one magnetic run in fifty ended in another state."}}, "run_times": {"relaxation_and_ground_state": ["r²SCAN+rVV10 single point, 2 runs (12 atoms): 29 s (45 k-points) and 37 s (30 k-points, spin-polarised) on 4 vCPUs (Intel Xeon).", "r²SCAN+rVV10 relaxation, 2 runs (12 atoms): 19 s (30 k-points, 10 steps) and 20 s (120 k-points, 4 steps) on 16 vCPUs (Intel Xeon).", "r²SCAN+rVV10 single point with band energies, 3 runs (12 atoms, 63 k-points): from 9 s (bands at 15 k-points) to 15 s (bands at 29 k-points) on 16 vCPUs, summing to 37 s.", "r²SCAN+rVV10 single point with band energies (12 atoms, 63 k-points, bands at 6 k-points): 26 s on 4 vCPUs (Intel Xeon).", "r²SCAN+rVV10+SOC single point with band energies (12 atoms, 45 k-points, bands at 14 k-points): 32 s on 16 vCPUs (Intel Xeon).", "Together these used 35 vCPU-minutes."]}}